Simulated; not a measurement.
{"formula": "C7H3N2O6Rb", "space_group": "C2/c", "property": "orbital make-up of the electronic states", "method": {"name": "r²SCAN+rVV10, with Löwdin's projections of the states", "program": "our DFT code", "known_error": "In our tests on 61 crystals, our DFT code and VASP agreed within 0.05 eV on a centre and 1 point on a share nine times in ten, but another choice of orbitals often changes a share by 10 to 60% of itself, and typically moves a centre by 0.1 eV, or by 0.3 for an early metal's d and 0.7 for a metal's p."}, "notes": ["Our DFT code projects the states on free atoms' orbitals, made orthogonal by Löwdin's method, and our own script averages over energy, so counts and shares are approximate.", "A shell's centre is the mean energy of the middle 80% of its filled states, over all its element's atoms, and its marks are the means around their 10% and 90% points. Its count includes its share of the bonds, so a formally empty shell has one too.", "What a shell has below the lowest energy that is counted, as in the 2s bands of N, O and F, is left out, so its count can be short.", "Energies are from the valence-band top, and states are counted down to −12 eV, or −17 for Rb 4p. A shell may have gaps between its marks, so its centre is a mean and needn't be a level. Weight in a distant band can pull a mark far out, and the centre too.", "The shares of the highest filled and the lowest empty state are means over any states that are degenerate with them. Those within 0.3 eV can differ, since a flatter band nearby can outweigh that state.", "The rest of the states lies in shells that aren't named, such as most elements' outer s, or in no orbital, as between the atoms. Most metals' empty p shells aren't projected on, so their neighbours' counts and shares take in part of that weight.", "These states are calculated without spin–orbit coupling, which would split Rb 4p.", "The remaining notes are on the crystal's structure and ground state.", "The gap in r²SCAN+rVV10 is typically 20 to 30% too narrow, by our tests."], "caution": "The crystal's structure or ground state is in some doubt; see the notes after the results.", "values": {"filled_shells": {"Rb 4p": {"electrons_per_atom": 6.0, "centre_eV": -8.46, "lower_mark_eV": -8.8, "upper_mark_eV": -7.5}, "C 2p": {"electrons_per_atom": 2.5, "centre_eV": -4.99, "lower_mark_eV": -9.1, "upper_mark_eV": -1.4}, "O 2p": {"electrons_per_atom": 4.5, "centre_eV": -3.14, "lower_mark_eV": -8.2, "upper_mark_eV": -0.4}, "N 2p": {"electrons_per_atom": 1.8, "centre_eV": -7.96, "lower_mark_eV": -8.8, "upper_mark_eV": -6.8}, "H 1s": {"electrons_per_atom": 0.6, "centre_eV": -5.83, "lower_mark_eV": -8.5, "upper_mark_eV": -4.0}}, "shares_within_0.3_eV_of_the_valence_band_top_percent": {"O 2p": 95, "C 2p": 3, "the rest": 3}, "shares_within_0.3_eV_of_the_conduction_band_bottom_percent": {"O 2p": 40, "C 2p": 34, "N 2p": 23, "the rest": 3}, "shares_of_the_highest_filled_state_percent": {"O 2p": 96, "C 2p": 1, "the rest": 2}, "shares_of_the_lowest_empty_state_percent": {"O 2p": 40, "C 2p": 33, "N 2p": 23, "the rest": 3}}, "structure": {"cell": {"a": 10.058, "b": 18.461, "c": 7.391, "beta": 138.51}, "sites": [["Rb", "4e", 0, 0.0451, 0.25], ["C", "4e", 0, 0.6342, 0.25], ["C", "4e", 0, 0.7868, 0.25], ["C", "4e", 0, 0.869, 0.25], ["C", "8f", 0.0523, 0.251, 0.9592], ["C", "8f", 0.0542, 0.3262, 0.9568], ["O", "8f", 0.0128, 0.1006, 0.9145], ["O", "8f", 0.096, 0.4315, 0.1625], ["O", "8f", 0.2051, 0.3314, 0.3909], ["N", "8f", 0.1222, 0.366, 0.1857], ["H", "4e", 0, 0.5757, 0.25], ["H", "8f", 0.092, 0.222, 0.1218]], "relaxed_in": "r²SCAN+rVV10", "starting_structure": "a measured one from the Crystallography Open Database"}, "ground_state": {"method": "r²SCAN+rVV10", "program": "our DFT code", "energy_above_hull_meV_per_atom": 508, "magnetic_order": "none"}, "notes_on_the_results": {"notes": ["The highest energy at which Rb 4p holds most of the states is −8.34 eV, and the next band begins 0.05 eV above that.", "The remaining notes are on the crystal's structure and ground state.", "Its volume ends 6% smaller than in the measured structure from which it began."]}, "run_times": {"this_property": ["Our DFT code, r²SCAN+rVV10 single point with density of states (38 atoms, 4×4×4 k-mesh, 9×9×9 k-mesh for the density of states): 92 s on 16 vCPUs (AMD EPYC)."]}}